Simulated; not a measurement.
{"formula": "Zr4AuZn3", "space_group": "Pmm2", "property": "plasma frequency and Fermi velocity", "method": {"name": "r²SCAN", "program": "The DFT code and BoltzTraP2 26.3.1", "known_error": "In our tests on 28 metals, its plasma frequencies missed the measured ones by 13% in the median and were mostly too high, most of all in the magnets Fe and FeSn, at 1.7 and 2.6 times the measured."}, "notes": ["BoltzTraP2 interpolated the bands from 876 irreducible k-points. The sums over the Fermi surface are at 300 K, without spin–orbit coupling. The plasma frequency is Drude's, unscreened. All electrons are taken to have one mean free path λ, which isn't calculated. Correlations that make electrons heavier are left out.", "These are the figures of the magnetic order that is given, and can change much with that order."], "caution": "The crystal's structure or ground state is in some doubt; see the notes after the results.", "values": {"plasma_frequency_eV": 3.13, "rms_fermi_velocity_1e5_m_per_s": 3.04, "resistivity_times_mean_free_path_1e-16_ohm_m2": 16.0, "lowest_plasma_frequency_eV": 1.21, "highest_plasma_frequency_eV": 3.99, "resistivity_times_mean_free_path_along_best_axis_1e-16_ohm_m2": 10.3, "resistivity_times_mean_free_path_along_worst_axis_1e-16_ohm_m2": 97.0}, "structure": {"cell": {"a": 3.369, "b": 4.204, "c": 10.838}, "sites": [["Zr", "1a", 0, 0, 0], ["Zr", "1b", 0, 0.5, 0.3138], ["Zr", "1c", 0.5, 0, 0.4912], ["Zr", "1d", 0.5, 0.5, 0.8186], ["Au", "1a", 0, 0, 0.7246], ["Zn", "1b", 0, 0.5, 0.5778], ["Zn", "1c", 0.5, 0, 0.2247], ["Zn", "1d", 0.5, 0.5, 0.0854]], "relaxed_in": "r²SCAN", "starting_structure": "a calculated one from the Alexandria database"}, "ground_state": {"method": "r²SCAN", "program": "dft", "energy_above_hull_meV_per_atom": 51, "magnetic_order": "antiferromagnetic", "kind_of_order_is_decided_in_this_method": false}, "notes_on_the_results": {"notes": ["The plasma frequency is 3.99 eV along a, 3.46 along b and 1.21 along c, with a root mean square of 3.13. On their own k-mesh, these sums have 0.78 states per eV and atom at the Fermi level.", "The resistivity times λ is 10.3 × 10⁻¹⁶ Ω m² along a, 12.6 along b and 97.0 along c, with a harmonic mean of 16.0.", "The remaining notes are on the crystal's structure and ground state.", "The magnetic order is undecided, since the lowest states are too close to rank with confidence. DFT often gives a metal weak moments that the real one lacks, so this one's may not be real.", "Spin–orbit coupling takes the ground state's largest spin moment from 0.22 to 0.15 μB."]}, "run_times": {"this_property": ["r²SCAN single point with band energies, 8 runs (16 atoms, 324 k-points, spin-polarised): from 75 s (bands at 68 k-points) to 3.1 min (bands at 320 k-points) on 16 vCPUs (AMD EPYC), summing to 18 min.", "BoltzTraP2, band interpolation and Boltzmann transport, 4 runs (16 atoms, 32 bands): from 7 s (68 irreducible k-points) to 11 s (876 irreducible k-points) on 4 vCPUs (AMD EPYC), summing to 33 s.", "Together these used 4.9 vCPU-hours."]}}